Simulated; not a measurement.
{"formula": "BaRhGe3", "space_group": "I4mm", "property": "orbital make-up of the electronic states", "method": {"name": "r²SCAN, with Löwdin's projections of the states", "program": "our DFT code", "known_error": "In our tests on 61 crystals, our DFT code and VASP agreed within 0.05 eV on a centre and 1 point on a share nine times in ten, but another choice of orbitals often changes a share by 10 to 60% of itself, and typically moves a centre by 0.1 eV, or by 0.3 for an early metal's d and 0.7 for a metal's p."}, "notes": ["Our DFT code projects the states on free atoms' orbitals, made orthogonal by Löwdin's method, and our own script averages over energy, so counts and shares are approximate.", "A shell's centre is the mean energy of the middle 80% of its filled states, over all its element's atoms, and its marks are the means around their 10% and 90% points. Its count includes its share of the bonds, so a formally empty shell has one too.", "Energies are from the Fermi level, and states are counted down to −12 eV, or −17 for Ba 5p, Ge 4s and Ge 4p. A shell may have gaps between its marks, so its centre is a mean and needn't be a level. Weight in a distant band can pull a mark far out, and the centre too.", "Densities of states are of both spins, and are converged to about 5%, except beside narrow peaks and in dips. Those at the Fermi level are averaged over about 0.1 eV, so beside a steep edge they take in its tail.", "The rest of the states lies in shells that aren't named, such as most elements' outer s, or in no orbital, as between the atoms. Most metals' empty p shells aren't projected on, so their neighbours' counts and shares take in part of that weight.", "The empty d shell of Ba is projected on for the shares, and not for the counts.", "The d shell of Ba is wide enough to take in part of the neighbours' states, so its weight at the Fermi level can be too high.", "These states are calculated without spin–orbit coupling, which would split Ba 5p."], "structure": {"cell": {"a": 4.54, "c": 10.291}, "sites": [["Ba", "2a", 0, 0, 0], ["Rh", "2a", 0, 0, 0.3497], ["Ge", "2a", 0, 0, 0.5938], ["Ge", "4b", 0, 0.5, 0.2481]], "relaxed_in": "r²SCAN", "starting_structure": "a calculated one from the Materials Project"}, "values": {"filled_shells": {"Ba 5p": {"electrons_per_atom": 5.9, "centre_eV": -13.08, "lower_mark_eV": -13.4, "upper_mark_eV": -11.1}, "Rh 4d": {"electrons_per_atom": 8.5, "centre_eV": -2.51, "lower_mark_eV": -4.3, "upper_mark_eV": -1.0}, "Ge 4s": {"electrons_per_atom": 1.6, "centre_eV": -8.15, "lower_mark_eV": -10.9, "upper_mark_eV": -3.5}, "Ge 4p": {"electrons_per_atom": 2.8, "centre_eV": -2.92, "lower_mark_eV": -8.2, "upper_mark_eV": -0.6}}, "states_at_the_fermi_level_per_eV_per_atom": 0.35, "mean_states_per_eV_per_atom_in_ranges_from_the_fermi_level": {"−1.5 to 0 eV": 0.62, "−0.3 to 0 eV": 0.43, "0 to 0.3 eV": 0.34, "0 to 1.5 eV": 0.3}, "shares_at_the_fermi_level_percent": {"Ge 4p": 48, "Rh 4d": 25, "Ba 5d": 14, "Ge 4s": 7, "the rest": 6}, "states_at_the_fermi_level_per_eV_per_atom_of_its_element": {"Ba 5d": 0.25, "Rh 4d": 0.44, "Ge 4s": 0.043, "Ge 4p": 0.28}}, "ground_state": {"method": "r²SCAN", "program": "our DFT code", "energy_above_hull_meV_per_atom": 11, "magnetic_order": "none"}, "notes_on_the_results": {"notes": ["Within 1.5 eV of the Fermi level the density of states, per eV and atom and averaged over about 0.1 eV, is highest (0.93) at −1.45 eV. Within 1.5 eV of the Fermi level it is lowest (0.14) at the upper end of that range."]}, "run_times": {"this_property": ["Our DFT code, r²SCAN single point with density of states, 2 runs (5 atoms, 9×9×9 k-mesh, 16×16×16 k-mesh for the density of states): 32 s each on 4 vCPUs (AMD EPYC).", "Of these, the runs added for the analysis of the shells used 2.1 vCPU-minutes.", "Of these, the runs added for the analysis of the Fermi level used 2.1 vCPU-minutes."]}}